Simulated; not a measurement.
{"formula": "La4CoCl5", "space_group": "C2/m", "property": "band gap", "method": {"name": "HSE06, without phonons or spin–orbit coupling, but for the values that name the coupling", "program": "dft", "known_error": "In our tests on eight compounds of Cr, Fe, Co or Ni without moments, HSE06's gap was always wider than the measured one, by 0.5 to 2.3 eV, about as much as it lay above plain r²SCAN's."}, "notes": ["If this gap lies between the filled and the empty d levels of Co, HSE06 may overstate it, since in pyrite it sets such levels over 1 eV farther apart than GW does (Zhang and Jiang, 2021, Front. Chem. 9, 747972).", "HSE06's band edges were sought on its k-mesh, at points where the ground state's bands lie at or near their edges, and where its own levels pointed to a narrower gap. So a place that symmetry doesn't fix is usually taken from those bands, and is only rough.", "Coordinates of k are in the reciprocal axes of the conventional cell."], "caution": "The crystal's structure or ground state is in some doubt; see the notes after the results.", "structure": {"cell": {"a": 17.016, "b": 4.635, "c": 7.814, "beta": 123.44}, "sites": [["La", "4i", 0.147, 0, 0.0419], ["La", "4i", 0.4358, 0, 0.6834], ["Co", "2a", 0, 0, 0], ["Cl", "2c", 0, 0, 0.5], ["Cl", "4i", 0.2609, 0, 0.6676], ["Cl", "4i", 0.3597, 0, 0.1963]], "relaxed_in": "r²SCAN+rVV10", "starting_structure": "a calculated one from the Alexandria database"}, "values": {"band_gap_eV": 0.49, "gap_type": "indirect", "valence_top_at": "Γ", "conduction_bottom_at": "zone-boundary point k = (1, 0, −0.5)", "least_direct_gap_eV": 0.76, "least_direct_gap_at": "near k = (0.45, 0, −0.37)", "band_gap_with_spin_orbit_eV": 0.49}, "ground_state": {"method": "r²SCAN+rVV10", "program": "dft", "energy_above_hull_meV_per_atom": 22, "band_gap_eV": 0.18, "magnetic_order": "none"}, "notes_on_the_results": {"notes": ["Spin–orbit coupling doesn't change the gap in r²SCAN on this structure, and so is taken not to change HSE06's.", "The remaining notes are on the crystal's structure and ground state.", "The crystal's relaxation moved far from the starting structure."]}, "run_times": {"this_property": ["HSE06 single point with band energies, 2 runs (10 atoms, 72 k-points): 39 s (bands at 10 k-points) and 58 s (bands at 6 k-points) on 16 vCPUs (Intel Xeon).", "HSE06 single point (10 atoms, 72 k-points): 15 s on 16 vCPUs (AMD EPYC).", "r²SCAN single point, 2 runs (10 atoms): 11 s (45 k-points) and 34 s (160 k-points) on 4 vCPUs (Intel Xeon).", "r²SCAN single point with band energies (10 atoms, 96 k-points, bands at 157 k-points): 11 s on 16 vCPUs (Intel Xeon).", "r²SCAN single point with band energies (10 atoms, 96 k-points, bands at 32 k-points): 34 s on 4 vCPUs (Intel Xeon).", "r²SCAN+SOC single point with band energies (10 atoms, 60 k-points, with a search for the band edges over many further k-points): 15 s on 16 vCPUs (AMD EPYC).", "Together these used 42 vCPU-minutes.", "Of these, the runs added for a study of the band edges with spin–orbit coupling (methods run: r²SCAN, r²SCAN+SOC) used 12 vCPU-minutes.", "A calculation may also rest on runs that weren't added for it."]}}